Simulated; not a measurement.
{"formula": "Hf2MoCo", "space_group": "Fm-3m", "property": "magnetic ground state among collinear orders", "method": {"name": "r²SCAN", "program": "dft", "known_error": "On metals of V to Ni other than oxides and halides in our tests, it told rightly whether a magnet has a net moment or is an antiferromagnet in 82 of 96, made strong magnets' net moments 14% too large on average, and gave moments to 13 of 22 that have no magnetic order. Its competing phases and elements may have used any of our builds. Put on one zero, their energies agreed within 0.13 meV per atom in nine of ten, but about one magnetic run in fifty ended in another state."}, "notes": ["The moments are spins alone, and a site's is that within a sphere whose radius is about 0.4 of its atom's shortest bond.", "The values with spin–orbit coupling rest on a further run, with no atom moved and the spins started along c. All the others leave it out.", "r²SCAN puts the magnetic metals Cr, Fe and Co too low in energy beside many of their compounds, so one that has been made can seem unstable, most of all where that element is among its competing phases.", "Plain r²SCAN's moments in the antiferromagnetic metals that we tested were about right where the measured ones are large, but 1 to 2 μB too high where those are about 2 μB or less. Plain r²SCAN also gives moments, small or large, to many metals that have no magnetic order."], "caution": "Some of these results are doubtful; see the notes after them.", "structure": {"cell": {"a": 6.46}, "sites": [["Hf", "8c", 0.25, 0.25, 0.25], ["Mo", "4a", 0, 0, 0], ["Co", "4b", 0.5, 0.5, 0.5]], "relaxed_in": "r²SCAN", "starting_structure": "a calculated one from the Alexandria database"}, "values": {"magnetic_order": "antiferromagnetic", "kind_of_order_is_decided_in_this_method": true, "net_moment_μB_per_formula_unit": 0.0, "site_moments_μB": {"Hf": [0.07, -0.07], "Co": [1.04, -1.04]}, "with_spin_orbit": {"sizes_of_spin_moments_μB": {"Co": 1.08}}, "without_it_on_the_same_k_points": {"sizes_of_spin_moments_μB": {"Co": 1.1}}, "list_of_orders": [{"order": "the ground state's order (spins opposed in half of the Co–Co pairs at 4.55 Å)", "energy_meV_per_magnetic_atom": -28}, {"order": "spins opposed in 2/3 of the Co–Co pairs at 4.55 Å", "energy_meV_per_magnetic_atom": -17.2}, {"order": "parallel spins on Co (0.3 μB on Co)", "energy_meV_per_magnetic_atom": 0}]}, "ground_state": {"method": "r²SCAN", "program": "dft", "energy_above_hull_meV_per_atom": 133}, "notes_on_the_results": {"notes": ["By their coarse meshes of k-points, the list's energies can be several meV off.", "Spins are opposed in half of the Co–Co pairs at 4.57 Å and in all at 6.46 Å. The spins form alternating (111) layers, 3.7 Å apart.", "This is the lowest state found from five collinear starts. The list's distances and energies, per Co, are from rougher runs with fewer k-points, on the structure relaxed from parallel spins. With the two compared states relaxed and with the full k-points, this state lies 31 meV per Co below the state without moments."]}}